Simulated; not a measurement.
{"formula": "Na2LiBiCl6", "space_group": "R3", "property": "effective masses", "method": {"name": "r²SCAN+rVV10 without spin–orbit coupling or phonons, as the bare bands' conductivity masses, averaged over each edge's carriers at 300 K", "program": "The DFT code and BoltzTraP2 26.3.1"}, "notes": ["A carrier's mass is the harmonic mean over directions.", "The distance to the next band is the least at one k-point, among the states within 0.1 eV of the edge.", "Spin–orbit coupling on its heavy atoms can change the masses markedly.", "Coordinates of k are in the reciprocal axes of the conventional cell.", "The remaining notes are on the crystal's structure and ground state.", "Without spin–orbit coupling, the gap in r²SCAN+rVV10 of a compound of Pb, Bi or Po can be far wider than the real one, as it is in PbTe and Bi₂Te₃.", "With spin–orbit coupling a gap in r²SCAN+rVV10 is usually too narrow, so it needn't be nearer the real one than the gap without."], "caution": "Some of these results are doubtful; see the notes after them.", "values": {"electron_mass_mₑ": 2.6, "electron_masses_by_direction_mₑ": {"in the ab plane": 3.4, "along c": 1.7}, "electron_density_of_states_mass_mₑ": 7.0, "effective_density_of_conduction_states_at_300_K_per_cm3": 4.7e+20, "conduction_bottom_at": "zone-boundary point k = (0, 0, 1.5)", "distance_to_the_next_conduction_band_eV": 0.04, "hole_mass_mₑ": 7.6, "hole_masses_by_direction_mₑ": {"in the ab plane": 9.1, "along c": 5.6}, "hole_density_of_states_mass_mₑ": 13, "effective_density_of_valence_states_at_300_K_per_cm3": 1.2e+21, "valence_top_at": "zone-boundary point k = (0, 0.5, 1)", "distance_to_the_next_valence_band_eV": 0.56}, "structure": {"cell": {"a": 6.827, "c": 18.246}, "sites": [["Na", "3a", 0, 0, 0], ["Na", "3a", 0, 0, 0.498], ["Li", "3a", 0, 0, 0.2048], ["Bi", "3a", 0, 0, 0.6971], ["Cl", "9b", 0.0331, 0.691, 0.2692], ["Cl", "9b", 0.0438, 0.3576, 0.7734]], "relaxed_in": "r²SCAN+rVV10", "starting_structure": "a calculated one from the Alexandria database"}, "ground_state": {"method": "r²SCAN+rVV10", "program": "dft", "energy_above_hull_meV_per_atom": 14, "magnetic_order": "none"}, "notes_on_the_results": {"on_the_method": {"known_error": "We have no test on bands as narrow as its holes', whose masses depend strongly on the functional, and whose real carriers often hop as small polarons."}}, "run_times": {"this_property": ["r²SCAN+rVV10 single point with band energies, 2 runs (10 atoms, 50 k-points): 8 s (bands at 2 k-points) and 18 s (bands at 40 k-points) on 4 vCPUs (Intel Xeon).", "r²SCAN+rVV10 single point with band energies, 4 runs (10 atoms, 50 k-points): from 8 s (bands at 292 k-points) to 30 s (bands at 320 k-points) on 16 vCPUs, summing to 74 s.", "BoltzTraP2, band interpolation and Boltzmann transport (10 atoms, 4 bands, 554 irreducible k-points): 7 s on 4 vCPUs (Intel Xeon).", "Together these used 22 vCPU-minutes."]}}